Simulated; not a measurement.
{"formula": "Cs2SeBr2Cl4", "space_group": "I4/mmm", "property": "refractive index and optical absorption", "method": {"name": "r²SCAN+rVV10 by independent particles, moved to HSE06's gap, without excitons, local fields, phonons or spin–orbit coupling", "program": "dft", "known_error": "In our tests on 54 crystals with direct gaps over 1.2 eV, it missed the refractive index measured below the gap by 3% on average, while Abbe numbers were about a quarter too high, and absorption near the edge was often only half the measured."}, "notes": ["The onsets share the error of HSE06's gap. In our tests on 150 semiconductors to which it gave 1 to 4 eV, HSE06 missed the measured gap by 0.3 eV on average, and was up to about 1 eV too narrow in ionic ones.", "Coordinates of k are in the reciprocal axes of the conventional cell.", "The remaining notes are on the crystal's structure and ground state.", "The gap of a halide in r²SCAN+rVV10 is typically 25 to 35% too narrow, by our tests."], "values": {"refractive_index_at_long_wavelengths": 2.15, "electronic_permittivity": 4.62, "refractive_index_at_589_nm": 2.33, "refractive_index_at_589_nm_by_polarisation": {"across c": 2.22, "along c": 2.52}, "birefringence_at_long_wavelengths": 0.181, "birefringence_at_589_nm": 0.297, "abbe_number": 7.3, "onset_of_direct_absorption_at_1_per_μm_eV": 3.12, "onset_above_band_gap_eV": 0.4, "onset_of_direct_absorption_at_10_per_μm_eV": 3.19, "direct_absorption_at_589_nm_per_μm": 0, "efficiency_of_an_ideal_solar_cell_0.5_μm_thick_by_direct_absorption_percent": 2.8}, "structure": {"cell": {"a": 7.443, "c": 10.077}, "sites": [["Cs", "4d", 0, 0.5, 0.25], ["Se", "2a", 0, 0, 0], ["Br", "4e", 0, 0, 0.2564], ["Cl", "8h", 0.2303, 0.2303, 0]], "relaxed_in": "r²SCAN+rVV10", "starting_structure": "a calculated one from the Alexandria database"}, "ground_state": {"method": "r²SCAN+rVV10", "program": "dft", "energy_above_hull_meV_per_atom": 3, "magnetic_order": "none"}, "notes_on_the_results": {"notes": ["Every transition is moved up by 0.53 eV, which makes the least direct gap 3.12 eV, as in HSE06. The band gap in HSE06 is 2.72 eV, and without phonons nothing is absorbed between the two.", "The transition across r²SCAN+rVV10's least direct gap, at the zone-boundary point k = (0.5, 0, 0.5), is allowed: its Kane energy 2|p|²/m is 1.69 eV, as a mean over polarisations (1.0 across c and 3.0 along c).", "Up to 10 eV, the mean ε₂, smoothed by 0.1 eV, has peaks of 6.6 at 3.5 eV, 5.9 at 4.1 eV, 4.9 at 5.0 eV and 4.0 at 9.1 eV.", "Sunlight (AM1.5G) offers 3.8 mA/cm² above the band gap of 2.72 eV, of which a film 500 nm thick on a mirror, with no reflection at its front, absorbs 1.3 by direct transitions. With only the radiative loss of a perfect absorber with that gap, a film's efficiency would be 2.8%. With so indirect a gap a real film also absorbs with a phonon's help, as silicon does, and could be far more efficient."]}, "run_times": {"this_property": ["HSE06 single point with band energies (9 atoms, 45 k-points, bands at 5 k-points): 14 s on 16 vCPUs (AMD EPYC).", "r²SCAN+rVV10 single point with independent-particle optics (9 atoms, 75 k-points, 87 bands, k·p interpolation between the k-points): 31 s on 4 vCPUs (Intel Xeon).", "r²SCAN+rVV10 single point with independent-particle optics (9 atoms, 75 k-points, 1 k-point for the optics, 21 empty bands): 15 s on 4 vCPUs (AMD EPYC).", "Together these used 6.8 vCPU-minutes."]}}